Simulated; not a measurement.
{"formula": "CaAs2O6", "space_group": "P6_3/mcm", "property": "Bader charges", "method": {"name": "r²SCAN, with Bader's analysis of the density", "program": "our DFT code", "known_error": "In our tests on over 100 crystals, our DFT code's and VASP's mean charges of an element differed by 0.01 e in the median, and by about 0.3 e at most, in perchlorates, where our DFT code's match a calculation with all the electrons."}, "notes": ["A Bader charge is not an oxidation state: in a salt it's usually smaller, and in an alloy it also counts how the atoms share the space.", "Our own script averages the atoms' charges, and gives any maximum of the density on a bond between two like atoms of a non-metal or metalloid to those atoms.", "The remaining notes are on the crystal's structure and ground state.", "The gap in r²SCAN is typically 20 to 30% too narrow, by our tests."], "structure": {"cell": {"a": 4.831, "c": 10.293}, "sites": [["Ca", "2a", 0, 0, 0.25], ["As", "4d", "1/3", "2/3", 0], ["O", "12k", 0.3762, 0, 0.1]], "relaxed_in": "r²SCAN", "starting_structure": "a guess, made by putting other elements into another crystal's structure, and relaxing or resizing it with learned potentials"}, "values": {"mean_charges_e": {"Ca": 1.69, "As": 2.89, "O": -1.24}, "mean_basin_volumes_Å3": {"Ca": 12.5, "As": 5.8, "O": 13.3}}, "ground_state": {"method": "r²SCAN", "program": "our DFT code", "energy_above_hull_meV_per_atom": 6, "magnetic_order": "none"}, "notes_on_the_results": {"notes": ["The remaining notes are on the crystal's structure and ground state.", "The crystal lies 6 meV per atom above another structure of this formula, one from the Materials Project in space group P-31m."]}, "run_times": {"this_property": ["Our DFT code, r²SCAN single point with Bader charges (18 atoms, 256 k-points): 19 s on 4 vCPUs (AMD EPYC)."]}}